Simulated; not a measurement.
{"formula": "La6IrI10", "space_group": "P-1", "property": "Mössbauer parameters", "of": {"nucleus": "193Ir"}, "method": {"name": "r²SCAN+rVV10", "program": "our DFT code", "known_error": "In our tests its isomer shifts missed 7 measured ones by 0.12 mm/s on average, of a range of 2.5, but none was in an alloy."}, "notes": ["The parameters are for atoms at rest. They are calculated with harder PAW data than usual. Velocities are for the γ ray of 73 keV. The splitting has the sign of eQVzz, for the ground level's tabulated quadrupole moment Q of +751 mb (Stone, IAEA, INDC(NDS)-0833, 2021).", "The hyperfine field rests on the calculated magnetic order, leaves out its orbital and dipolar parts, which can be as large, and isn't given as a value. It has hardly been tested at this nucleus, and may be several times off.", "The isomer shift is against Ir metal, from the density at the nucleus by a straight line that is fitted to the measured shifts of 7 sites. So few sites make the known error itself unsure, and five of them are complex ions, which we calculated in salts of our own choice. We have compared this nucleus's splitting with measurement in only one oxide, where they agreed.", "Spin–orbit coupling is left out, which can move the gradients at and beside Ir and I. In our tests it moved some heavy elements' by next to nothing, and Bi's in Bi₂Se₃ by over half.", "The gradients are those of the magnetic state, whose order, uneven filling of the orbitals or slight distortion can give a site a gradient or an asymmetry that the structure's symmetry forbids.", "In our repeats, our DFT code's and VASP's largest splittings of this nucleus differed by over a quarter in 8 of 34 crystals.", "The remaining notes are on the crystal's structure and ground state.", "r²SCAN+rVV10 can choose the wrong magnetic order, or give one to a crystal that really has none."], "caution": "The crystal's structure or ground state is in some doubt; see the notes after the results.", "structure": {"cell": {"a": 8.03, "b": 9.897, "c": 10.082, "alpha": 108.76, "beta": 106.33, "gamma": 97.26}, "sites": [["La", "2i", 0.0233, 0.9044, 0.6986], ["La", "2i", 0.1138, 0.7604, 0.0371], ["La", "2i", 0.3684, 0.181, 0.1385], ["Ir", "1a", 0, 0, 0], ["I", "2i", 0.089, 0.8139, 0.3684], ["I", "2i", 0.1969, 0.6312, 0.7251], ["I", "2i", 0.274, 0.4698, 0.0854], ["I", "2i", 0.3793, 0.2784, 0.4733], ["I", "2i", 0.4489, 0.0916, 0.8149]], "relaxed_in": "r²SCAN+rVV10", "starting_structure": "a guess, made by putting other elements into another crystal's structure, and relaxing or resizing it with learned potentials"}, "values": {"sites": {"Ir": {"isomer_shift_mm_per_s": 3.53, "contact_hyperfine_field_T": null}}}, "ground_state": {"method": "r²SCAN+rVV10", "program": "our DFT code", "energy_above_hull_meV_per_atom": 12, "magnetic_order": "ferromagnetic", "kind_of_order_is_decided_in_this_method": false}, "notes_on_the_results": {"notes": ["At Ir the calculation gives a contact hyperfine field of −31.2 T, counted as positive along the crystal's net spin moment.", "By Löwdin's projections, Ir's d orbitals hold 7.80 electrons, and dxy + dx²−y² − (dxz + dyz)/2 − dz² is +0.04, with z along the axis of Vzz. These counts move charge from anions to cations, so they compare only between sites with like neighbours, and to about 0.03 electron. A positive imbalance makes Vzz more positive, but uneven p orbitals, which aren't counted, often outweigh it.", "The remaining notes are on the crystal's structure and ground state.", "The magnetic order is undecided, since a rougher run with opposed spins, which are slight within the atomic spheres, ended near or below parallel spins and wasn't followed up.", "In r²SCAN+rVV10, a gap as narrow as this crystal's is often half the real one, or less."]}, "run_times": {"this_property": ["Our DFT code, r²SCAN+rVV10 single point with electric field gradients (17 atoms, 80 k-points, spin-polarised, 800 eV cutoff): 11 min on 16 vCPUs (Intel Xeon).", "Our DFT code, r²SCAN+rVV10 single point (17 atoms, 80 k-points, spin-polarised): 4.8 min on 16 vCPUs (Intel Xeon).", "Together these used 4.2 vCPU-hours."]}}